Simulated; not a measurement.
{"formula": "PdC10N2H10Cl2", "space_group": "P-1", "property": "relaxed structure and formation energy", "method": {"name": "r²SCAN+rVV10", "program": "dft", "known_error": "On molecular and organic crystals with hydrogen in our tests, none with a Hubbard U, it put 14 formation energies 0.1 eV per atom below their measured enthalpies, and made volumes 5% too small, on average. Its competing phases and elements may have used any of our builds. Put on one zero, their energies agreed within 0.13 meV per atom in nine of ten, but about one magnetic run in fifty ended in another state."}, "notes": ["The hull is built from a list of measured and predicted phases of these elements, in the same method. Most of those were relaxed by a learned potential and then loosely by DFT, which in a few left the potential's cell as it was.", "In our tests the cohesive energies of 22 transition metals missed by 0.4 eV per atom on average, and a compound carries its elements' errors in proportion.", "The formation energy leaves out zero-point energy, which matters with so much hydrogen.", "The cohesive energy is relative to free atoms, and not to free molecules.", "An organic compound can lie far above the hull and still keep, since its bonds change only over high barriers.", "A label such as H1 counts that element's sites, in the structure's order.", "The formation energy is relative to N₂ molecules, H₂ molecules, fcc Pd (ferromagnetic in r²SCAN+rVV10, unlike the real metal; the moments lower that metal by about 10 meV per Pd atom), graphite and Cl₂ molecules.", "Our list of phases has no other structure of this formula, so none was compared.", "In a crystal of molecules, the gap in r²SCAN+rVV10 was typically 35 to 45% narrower than by G₀W₀ in our tests."], "structure": {"cell": {"a": 5.39, "b": 6.747, "c": 7.57, "alpha": 81.91, "beta": 85.27, "gamma": 91.52}, "sites": [["N", "2i", 0.2462, 0.8575, 0.8508], ["H", "2i", 0.0555, 0.9221, 0.6263], ["H", "2i", 0.2241, 0.3872, 0.1124], ["H", "2i", 0.2696, 0.3945, 0.4383], ["H", "2i", 0.3564, 0.7613, 0.4298], ["H", "2i", 0.457, 0.7784, 0.0643], ["Pd", "1a", 0, 0, 0], ["C", "2i", 0.2179, 0.8512, 0.677], ["C", "2i", 0.3795, 0.3197, 0.1768], ["C", "2i", 0.3875, 0.7616, 0.5694], ["C", "2i", 0.4069, 0.3251, 0.3566], ["C", "2i", 0.4435, 0.7726, 0.9233], ["Cl", "2i", 0.0512, 0.2823, 0.7852]], "relaxed_in": "r²SCAN+rVV10", "before_relaxation": {"source": "a measured one from the Crystallography Open Database", "space_group": "P-1", "cell": {"a": 5.462, "b": 6.986, "c": 7.598, "alpha": 80.85, "beta": 84.58, "gamma": 89.16}, "sites": [["N", "2i", 0.2502, 0.8599, 0.8519], ["H", "2i", 0.0817, 0.9107, 0.6284], ["H", "2i", 0.237, 0.376, 0.1215], ["H", "2i", 0.2862, 0.3896, 0.4228], ["H", "2i", 0.3662, 0.7561, 0.4515], ["H", "2i", 0.4655, 0.7767, 0.0471], ["Pd", "1a", 0, 0, 0], ["C", "2i", 0.222, 0.8516, 0.6792], ["C", "2i", 0.3764, 0.3185, 0.1748], ["C", "2i", 0.3904, 0.7599, 0.5731], ["C", "2i", 0.405, 0.3262, 0.3527], ["C", "2i", 0.4471, 0.7739, 0.9244], ["Cl", "2i", 0.0453, 0.2727, 0.7847]]}}, "values": {"formation_energy_eV_per_atom": -0.13, "energy_above_hull_meV_per_atom": 235, "cohesive_energy_eV_per_atom": 4.81, "band_gap_eV": 2.72, "gap_is_direct": false, "least_direct_gap_eV": 2.75, "density_g_per_cm3": 2.05, "volume_Å3_per_atom": 10.86, "magnetic_order": "none", "dimensions_of_bonding": 0, "is_polar": false, "nearest_neighbours_Å": {"H–C": 1.08, "N–C": 1.34, "N–Pd": 2.02, "Pd–Cl": 2.32}, "neighbours": {"N": "2 C at 1.34 Å (119° apart) and 1 Pd at 2.02 Å", "H1, H2, H3, H4 and H5": "1 C at 1.08 Å", "Pd": "2 N at 2.02 Å (180° apart) and 2 Cl at 2.32 Å [PdN₂Cl₂ square]", "C1 and C5": "1 H at 1.08 Å, 1 N at 1.34 Å and 1 C at 1.38 Å (N–C–C 122°)", "C2, C3 and C4": "1 H at 1.08 Å and 2 C at 1.38 to 1.39 Å (C–C–C 119°)", "Cl": "1 Pd at 2.32 Å"}, "lowest_mixture_of_other_formulas": [{"formula": "NH4Cl", "space_group": "P-43m", "share_of_atoms": 0.48, "formation_energy_eV_per_atom": -0.706, "structure_is_from": "the Materials Project"}, {"formula": "C", "share_of_atoms": 0.38}, {"formula": "CH4", "space_group": "I-43m", "share_of_atoms": 0.1, "formation_energy_eV_per_atom": -0.258, "structure_is_from": "the Materials Project"}, {"formula": "Pd", "share_of_atoms": 0.04}], "energy_above_that_mixture_meV_per_atom": 235}, "measured": ["Measured at 150 K: a = 5.462 Å, b = 6.986 Å, c = 7.598 Å, α = 80.85°, β = 84.58° and γ = 89.16° (Liao and Lee, Acta Crystallographica E, 2006; COD 2208470). The relaxed volume is 4.8% smaller. In the measured cell, the relaxed fractional coordinates put every atom but H within 0.08 Å of its measured place, and every H within 0.18 Å. A measured place of H is often rough, above all where it was found with X-rays, which hardly see H and put it too near the atom that it is bonded to.", "Measured: volume 11.40 Å³/atom (150 K, diffraction)."], "notes_on_the_results": {"notes": ["DFT reaches this structure both by itself and after a learned potential has taken the relaxation's first steps. No distortion of lower symmetry was looked for, except any that an order of spins or orbitals brings, so the crystal may be unstable against one.", "The strongest bonds, judged by their lengths, form separate PdC₁₀N₂H₁₀Cl₂ groups, and the shortest contact between those is H–H at 2.19 Å. Between atoms other than H it is C–C at 3.37 Å.", "No moments survive from a start with parallel spins.", "The band gap is indirect, from the zone-boundary point k = (0.5, −0.5, 0) to a point near k = (0.07, 0.36, 0.31). The least direct gap lies at the zone-boundary point k = (0, 0.5, 0.5). Here k is in the reciprocal axes of the conventional cell."]}, "run_times": {"relaxation_and_ground_state": ["The learned potential PET-MAD, first guess at the structure, which DFT may not use (25 atoms): 23 s on 4 vCPUs (AMD EPYC).", "r²SCAN+rVV10 single point, 2 runs (25 atoms, 36 k-points, spin-polarised): 9 s each on 16 vCPUs (AMD EPYC).", "r²SCAN+rVV10 relaxation, 5 runs (25 atoms): from 7 s (36 k-points, 2 steps) to 20 s (36 k-points, 13 steps) on 16 vCPUs, summing to 67 s.", "r²SCAN+rVV10 single point with band energies, 3 runs (25 atoms, 36 k-points): from 7 s (bands at 15 k-points) to 10 s (bands at 156 k-points) on 16 vCPUs (AMD EPYC), summing to 25 s.", "Together these used 31 vCPU-minutes."]}}